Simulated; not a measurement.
{"formula": "HfZrO4", "space_group": "Cmmm", "property": "effective masses", "method": {"name": "r²SCAN without spin–orbit coupling or phonons, as the bare bands' conductivity masses, averaged over each edge's carriers at 300 K", "program": "The DFT code and BoltzTraP2 26.3.1", "known_error": "In our tests against HSE06 with spin–orbit coupling, r²SCAN's mean masses were 8% off for the electrons of 12 semiconductors and 13% off for the holes of nine, which were mostly too light."}, "notes": ["A carrier's mass is the harmonic mean over directions.", "The distance to the next band is the least at one k-point, among the states within 0.1 eV of the edge.", "The remaining notes are on the crystal's structure and ground state.", "The gap in r²SCAN is typically 20 to 30% too narrow, by our tests."], "caution": "The crystal's structure or ground state is in some doubt; see the notes after the results.", "structure": {"cell": {"a": 6.856, "b": 6.871, "c": 3.239}, "sites": [["Hf", "2a", 0, 0, 0], ["Zr", "2c", 0.5, 0, 0.5], ["O", "4g", 0.3043, 0, 0], ["O", "4j", 0, 0.1935, 0.5]], "relaxed_in": "r²SCAN", "starting_structure": "a calculated one from the Materials Project"}, "values": {"electron_mass_mₑ": 0.97, "electron_masses_by_direction_mₑ": {"along a": 0.62, "along c": 0.72, "along b": 13}, "electron_density_of_states_mass_mₑ": 2.3, "effective_density_of_conduction_states_at_300_K_per_cm3": 8.7e+19, "conduction_bottom_at": "Γ", "distance_to_the_next_conduction_band_eV": 0.31, "hole_mass_mₑ": 2.0, "hole_masses_by_direction_mₑ": {"along a": 1.9, "along b": 2.0, "along c": 2.2}, "hole_density_of_states_mass_mₑ": 2.0, "effective_density_of_valence_states_at_300_K_per_cm3": 7.1e+19, "valence_top_at": "Γ", "distance_to_the_next_valence_band_eV": 0.45}, "ground_state": {"method": "r²SCAN", "program": "dft", "energy_above_hull_meV_per_atom": 52, "magnetic_order": "none"}, "notes_on_the_results": {"notes": ["The remaining notes are on the crystal's structure and ground state.", "Another structure of this formula, one from the Materials Project in space group I4_1md, lies 15 meV per atom below the crystal."]}, "run_times": {"this_property": ["r²SCAN single point with band energies, 5 runs (6 atoms, 128 k-points): from 8 s (bands at 124 k-points) to 31 s (bands at 320 k-points) on 4 vCPUs (Intel Xeon), summing to 81 s.", "BoltzTraP2, band interpolation and Boltzmann transport (6 atoms, 5 bands, 622 irreducible k-points): 9 s on 4 vCPUs (Intel Xeon).", "Together these used 6.0 vCPU-minutes."]}}